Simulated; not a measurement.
{"formula": "Mo2As3", "space_group": "C2/m", "property": "Bader charges", "method": {"name": "r²SCAN, with Bader's analysis of the density", "program": "our DFT code", "known_error": "In our tests on over 100 crystals, our DFT code's and VASP's mean charges of an element differed by 0.01 e in the median, and by about 0.3 e at most, in perchlorates, where our DFT code's match a calculation with all the electrons."}, "notes": ["A Bader charge is not an oxidation state: in a salt it's usually smaller, and in an alloy it also counts how the atoms share the space.", "Our own script averages the atoms' charges, and gives any maximum of the density on a bond between two like atoms of a non-metal or metalloid to those atoms.", "Electrons between the atoms, as in an electride, count as an atom's unless the density has a maximum there."], "structure": {"cell": {"a": 13.417, "b": 3.273, "c": 9.669, "beta": 124.75}, "sites": [["Mo", "4i", 0.1493, 0, 0.3657], ["Mo", "4i", 0.2518, 0, 0.128], ["As", "4i", 0.0868, 0, 0.8152], ["As", "4i", 0.3709, 0, 0.4532], ["As", "4i", 0.3953, 0, 0.8709]], "relaxed_in": "r²SCAN", "starting_structure": "a calculated one from the Materials Project"}, "values": {"mean_charges_e": {"Mo": 0.7, "As": -0.47}, "mean_basin_volumes_Å3": {"Mo": 14.6, "As": 19.4}}, "ground_state": {"method": "r²SCAN", "program": "our DFT code", "energy_above_hull_meV_per_atom": 0, "magnetic_order": "none"}, "run_times": {"this_property": ["Our DFT code, r²SCAN single point with Bader charges (10 atoms, 540 k-points): 16 s on 16 vCPUs (AMD EPYC)."]}}